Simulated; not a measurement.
{"formula": "Mg8Sn4Bi", "space_group": "Pm-3m", "property": "relaxed structure and formation energy", "method": {"name": "r²SCAN", "program": "dft", "known_error": "On alloys and other crystals with few anions or none in our tests, it missed measured formation enthalpies by 0.05 eV per atom and volumes by 1.5% on average. Its competing phases and elements may have used any of our builds. Put on one zero, their energies agreed within 0.13 meV per atom in nine of ten, but about one magnetic run in fifty ended in another state."}, "notes": ["A learned potential took the relaxation's first steps, and DFT finished it. No distortion of lower symmetry was looked for, except any that an order of spins or orbitals brings, so the crystal may be unstable against one.", "The values with spin–orbit coupling rest on a further run, with no atom moved. All the others leave it out.", "The hull is built from a list of measured and predicted phases of these elements, in the same method. Most of those were relaxed by a learned potential and then loosely by DFT, which in a few left the potential's cell as it was.", "Without spin–orbit coupling, which lowers free atoms of Tl, Pb, Bi and Po, the cohesive energy is too high.", "The states at the Fermi level are averaged over about 0.1 eV.", "A label such as Sn1 counts that element's sites, in the structure's order.", "The formation energy is relative to hcp Mg, grey Sn and rhombohedral Bi.", "Our list of phases has no other structure of this formula, so none was compared.", "r²SCAN puts grey tin, the reference for Sn, about 0.1 eV per atom too far below white tin, the metal (against the real difference in Mehl et al., arXiv:2010.07168). So a metal's formation energy can be about 0.1 eV too high for each Sn atom, as our fit to measured intermetallics also finds, with a wide scatter. That changes its energy above the hull only where elemental Sn is a competing phase."], "structure": {"cell": {"a": 6.969}, "sites": [["Mg", "8g", 0.2434, 0.2434, 0.2434], ["Sn", "1a", 0, 0, 0], ["Sn", "3c", 0, 0.5, 0.5], ["Bi", "1b", 0.5, 0.5, 0.5]], "relaxed_in": "r²SCAN", "before_relaxation": {"source": "a calculated one from the Alexandria database", "space_group": "Pm-3m", "cell": {"a": 7.024}, "sites": [["Mg", "8g", 0.24, 0.24, 0.24], ["Sn", "1a", 0, 0, 0], ["Sn", "3c", 0, 0.5, 0.5], ["Bi", "1b", 0.5, 0.5, 0.5]]}}, "values": {"formation_energy_eV_per_atom": -0.128, "energy_above_hull_meV_per_atom": 129, "cohesive_energy_eV_per_atom": 2.36, "band_gap_eV": 0.0, "states_at_fermi_level_per_eV_per_atom": 0.26, "unenhanced_sommerfeld_coefficient_mJ_per_K2_per_mol_of_atoms": 0.62, "density_g_per_cm3": 4.31, "volume_Å3_per_atom": 26.03, "magnetic_order": "none", "formation_energy_with_spin_orbit_eV_per_atom": -0.127, "band_gap_with_spin_orbit_eV": 0.0, "states_at_fermi_level_with_spin_orbit_per_eV_per_atom": 0.23, "dimensions_of_bonding": 3, "is_polar": false, "nearest_neighbours_Å": {"Mg–Sn": 2.94, "Mg–Bi": 3.1}, "neighbours": {"Mg": "4 Sn (1 at 2.94 and 3 at 3.05 Å), 1 Bi at 3.10 Å and 6 Mg (3 at 3.39 and 3 at 3.58 Å)", "Sn1": "8 Mg at 2.94 Å [cube]", "Sn2": "8 Mg at 3.05 Å and 2 Bi at 3.48 Å", "Bi": "8 Mg at 3.10 Å and 6 Sn at 3.48 Å"}, "lowest_mixture_of_other_formulas": [{"formula": "Mg2Sn", "space_group": "Fm-3m", "share_of_atoms": 0.75, "formation_energy_eV_per_atom": -0.26, "structure_is_from": "the Materials Project"}, {"formula": "Mg3Bi2", "space_group": "Ia-3", "share_of_atoms": 0.192, "formation_energy_eV_per_atom": -0.324, "structure_is_from": "the Materials Project"}, {"formula": "Sn", "share_of_atoms": 0.058}], "energy_above_that_mixture_meV_per_atom": 129}, "notes_on_the_results": {"notes": ["No moments survive from a start with parallel spins."]}, "run_times": {"relaxation_and_ground_state": ["The learned potential PET-MAD, first guess at the structure, which DFT may not use (13 atoms): 9 s on 4 vCPUs (Intel Xeon).", "r²SCAN single point, 4 runs (13 atoms): from 9 s (5×5×5 k-mesh, light settings) to 26 s (32 k-points, spin-polarised) on 4 vCPUs (Intel Xeon), summing to 66 s.", "r²SCAN relaxation (13 atoms, 108 k-points, 5 steps): 20 s on 4 vCPUs (Intel Xeon).", "r²SCAN relaxation (13 atoms, 256 k-points, 4 steps): 18 s on 16 vCPUs (Intel Xeon).", "r²SCAN single point with band energies (13 atoms, 128 k-points, bands at 48 k-points): 7 s on 16 vCPUs (Intel Xeon).", "r²SCAN single point with density of states (13 atoms, 54 k-points, 432-point k-mesh for the density of states): 16 s on 4 vCPUs (Intel Xeon).", "r²SCAN+SOC single point with density of states (13 atoms, 54 k-points, 432-point k-mesh for the density of states): 14 s on 16 vCPUs (Intel Xeon).", "Together these used 18 vCPU-minutes."]}}